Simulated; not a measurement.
{"formula": "ZnB2S4O16", "space_group": "P2_1/c", "property": "band gap under pressure", "method": {"name": "r²SCAN, from cells of slightly less and more volume with the shape and atoms relaxed, at 0 K", "program": "dft", "known_error": "In our tests of r²SCAN on nine mostly stiff crystals without moments, the gap's dE/d ln V was on average 1.0 eV from the measured one and its dE/dP 7 meV per GPa, though a soft crystal's error per GPa can be many times that."}, "notes": ["The remaining notes are on the crystal's structure and ground state.", "The gap in r²SCAN is typically 20 to 30% too narrow, by our tests."], "structure": {"cell": {"a": 7.872, "b": 8.128, "c": 9.633, "beta": 118.6}, "sites": [["Zn", "2a", 0, 0, 0], ["B", "4e", 0.2813, 0.0524, 0.6288], ["S", "4e", 0.0021, 0.6243, 0.1662], ["S", "4e", 0.4453, 0.1482, 0.1674], ["O", "4e", -0.0001, 0.1329, 0.186], ["O", "4e", 0.0622, 0.7285, 0.619], ["O", "4e", 0.1268, 0.021, 0.6724], ["O", "4e", 0.2023, 0.0741, 0.4566], ["O", "4e", 0.2868, 0.0326, 0.088], ["O", "4e", 0.3697, 0.2024, 0.7181], ["O", "4e", 0.4187, 0.5809, 0.1666], ["O", "4e", 0.4525, 0.6917, 0.415]], "relaxed_in": "r²SCAN", "starting_structure": "a calculated one from the Open Quantum Materials Database"}, "values": {"gap_slope_with_pressure_meV_per_GPa": 68.2, "gap_slope_with_log_volume_eV": -3.02, "least_direct_gap_slope_with_log_volume_eV": -3.02, "hydrostatic_bulk_modulus_GPa": 44.3}, "ground_state": {"method": "r²SCAN", "program": "dft", "energy_above_hull_meV_per_atom": 0, "band_gap_eV": 6.15, "magnetic_order": "none"}, "notes_on_the_results": {"notes": ["With 2% less and more volume (steps of 0.02 in ln V), and the shape and atoms relaxed, the pressure changes by +0.95 and −0.82 GPa, which is a bulk modulus of 44.3 GPa. Each 1% of volume changes a by 0.70%, b by 0.08% and c by 0.55%, and the angles too.", "The r²SCAN gap changes by +58 meV when squeezed and by −63 meV when stretched, so dE/d ln V is −3.02 eV and dE/dP is 68.2 meV per GPa.", "The gap stays direct, so the least direct gap has nearly the same slope."]}, "run_times": {"this_property": ["r²SCAN relaxation in a fixed cell, 7 runs (46 atoms, 72 k-points): from 43 s (7 steps) to 98 s (6 steps) on 16 vCPUs, summing to 8.1 min.", "r²SCAN single point with band energies, 3 runs (46 atoms, 3×3×3 k-mesh, bands at 47 k-points): 14 to 44 s each on 16 vCPUs, summing to 81 s.", "Together these used 2.5 vCPU-hours."]}}